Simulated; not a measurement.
{"formula": "Fe2PtAu", "space_group": "Pmmm", "property": "electric field gradients and quadrupole couplings", "method": {"name": "r²SCAN", "program": "dft", "known_error": "These runs use the DFT code's usual PAW data, as the ground state did."}, "notes": ["The gradients are for atoms at rest. Vzz is the tensor's principal value of largest size. A coupling is the size of eQVzz/h, for the isotope's tabulated quadrupole moment Q (Stone, IAEA, INDC(NDS)-0833, 2021).", "Spin–orbit coupling is left out, which can move the gradients at and beside Pt and Au. In our tests it moved some heavy elements' by next to nothing, and Bi's in Bi₂Se₃ by over half.", "We haven't compared a gradient at Pt with measurement, so the known error doesn't cover it.", "The gradients are those of the magnetic state, whose order, uneven filling of the orbitals or slight distortion can give a site a gradient or an asymmetry that the structure's symmetry forbids. Where it makes a site's atoms differ, the largest is given. An NQR line leaves out the hyperfine field of that order, which would split it.", "The remaining notes are on the crystal's structure and ground state.", "r²SCAN puts the magnetic metals Cr, Fe and Co too low in energy beside many of their compounds, so one that has been made can seem unstable, most of all where that element is among its competing phases.", "r²SCAN can give a metal moments that are too large, or that the real one lacks, and can choose the wrong order."], "caution": "Some of these results are doubtful; see the notes after them.", "structure": {"cell": {"a": 2.75, "b": 3.856, "c": 5.456}, "sites": [["Fe", "2q", 0, 0, 0.2319], ["Pt", "1f", 0.5, 0.5, 0], ["Au", "1h", 0.5, 0.5, 0.5]], "relaxed_in": "r²SCAN", "starting_structure": "a calculated one from the Alexandria database"}, "values": {"sites": {"Fe": {"Vzz_1e21_V_per_m2": 4.48, "asymmetry": 0.28}, "Pt": {"Vzz_1e21_V_per_m2": -3.8, "asymmetry": 0.97}, "Au": {"Vzz_1e21_V_per_m2": -8.26, "asymmetry": 0.51, "Vzz_axis": "along c (towards a neighbouring Pt)", "isotope": "197Au", "quadrupole_coupling_size_MHz": 109, "highest_NQR_line_MHz": 57.0}}}, "ground_state": {"method": "r²SCAN", "program": "dft", "energy_above_hull_meV_per_atom": 64, "magnetic_order": "ferromagnetic"}, "notes_on_the_results": {"notes": ["By Löwdin's projections in the DFT code, Au's d orbitals hold 9.65 electrons, and dxy + dx²−y² − (dxz + dyz)/2 − dz² is +0.04, with z along the axis of Vzz. These counts move charge from anions to cations, so they compare only between sites with like neighbours, and to about 0.03 electron. A positive imbalance makes Vzz more positive, but uneven p orbitals, which aren't counted, often outweigh it.", "The gradient at Pt is what is left of large parts that cancel.", "The gradient at Au is less sure than the known error says. Those of linear gold(I) were 11 to 38% too small, and those of square-planar gold(III) up to 1.9 mm/s off, most of all where the measured one is near zero.", "At Fe and Pt, a coarser mesh of k-points may change the gradient by up to a quarter, or by 0.04 × 10²¹ V/m² where it is small.", "Where the asymmetry is near 1, Vzz's sign and axis say little."]}, "run_times": {"this_property": ["r²SCAN single point with electric field gradients (4 atoms, 17,052 k-points, spin-polarised): 96 s on 16 vCPUs (Intel Xeon).", "r²SCAN single point with electric field gradients on a coarser k-mesh as a check (4 atoms, 6,776 k-points, spin-polarised): 73 s on 16 vCPUs (Intel Xeon).", "r²SCAN single point (4 atoms, 3,564 k-points, spin-polarised): 46 s on 16 vCPUs (AMD EPYC).", "Together these used 57 vCPU-minutes."]}}